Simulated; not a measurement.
{"formula": "Mg2Zn5Ga4", "space_group": "Immm", "property": "electric field gradients and quadrupole couplings", "method": {"name": "r²SCAN", "program": "dft", "known_error": "In our tests on 74 crystals, 83 quadrupole couplings of various elements lay typically 10% from the measured ones, and within 25% four times in five, though small ones can be far off."}, "notes": ["The gradients are for atoms at rest. Vzz is the tensor's principal value of largest size. A coupling is the size of eQVzz/h, for the isotope's tabulated quadrupole moment Q (Stone, IAEA, INDC(NDS)-0833, 2021). A site's number counts its element's sites in the structure's order."], "caution": "Some of these results are doubtful; see the notes after them.", "values": {"sites": {"Mg": {"Vzz_1e21_V_per_m2": 1.06, "asymmetry": 0.3, "isotope": "25Mg", "quadrupole_coupling_size_MHz": 5.12, "highest_NQR_line_MHz": 1.51}, "Zn1": {"Vzz_1e21_V_per_m2": 3.36, "asymmetry": 0.18, "isotope": "67Zn", "quadrupole_coupling_size_MHz": 9.9, "highest_NQR_line_MHz": 2.95}, "Zn2": {"Vzz_1e21_V_per_m2": -3.84, "asymmetry": 0.43, "isotope": "67Zn", "quadrupole_coupling_size_MHz": 11.3, "highest_NQR_line_MHz": 3.29}, "Ga": {"Vzz_1e21_V_per_m2": -0.83, "asymmetry": 0.47, "Vzz_axis": "at 20° to its shortest bond (to Zn)", "isotope": "69Ga", "quadrupole_coupling_size_MHz": 3.45, "highest_NQR_line_MHz": 1.78}}}, "structure": {"cell": {"a": 4.842, "b": 7.776, "c": 10.258}, "sites": [["Mg", "4g", 0, 0.2009, 0], ["Zn", "2b", 0, 0.5, 0.5], ["Zn", "8m", 0.2491, 0, 0.3704], ["Ga", "8l", 0, 0.294, 0.3081]], "relaxed_in": "r²SCAN", "starting_structure": "a calculated one from the Alexandria database"}, "ground_state": {"method": "r²SCAN", "program": "dft", "energy_above_hull_meV_per_atom": 90, "magnetic_order": "none"}, "notes_on_the_results": {"notes": ["At Ga, a coarser mesh of k-points changes the gradient by 5%.", "By Löwdin's projections, Ga's p orbital along the axis of Vzz holds 0.99 electrons, and the two across it 0.94 each on average. These counts move charge from anions to cations, so they compare only between sites with like neighbours, and to about 0.03 electron. In our tests an imbalance of under 0.2 electron followed the gradient poorly.", "At Mg, Zn1 and Zn2, a coarser mesh of k-points may change the gradient by up to a quarter, or by 0.04 × 10²¹ V/m² where it is small."]}, "run_times": {"this_property": ["r²SCAN single point with electric field gradients, 2 runs (11 atoms): 10 s (540 k-points) and 17 s (1,215 k-points) on 16 vCPUs (AMD EPYC).", "r²SCAN single point (11 atoms, 540 k-points): 14 s on 16 vCPUs (AMD EPYC).", "Together these used 11 vCPU-minutes."]}}